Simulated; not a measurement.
{"formula": "C8H15ClN4O3", "space_group": "P-1", "property": "electric field gradients and quadrupole couplings", "method": {"name": "r²SCAN+rVV10", "program": "dft", "known_error": "In our tests on 74 crystals, 83 quadrupole couplings of various elements lay typically 10% from the measured ones, and within 25% four times in five, though small ones can be far off."}, "notes": ["The gradients are for atoms at rest. Vzz is the tensor's principal value of largest size. A coupling is the size of eQVzz/h, for the isotope's tabulated quadrupole moment Q (Stone, IAEA, INDC(NDS)-0833, 2021). A site's number counts its element's sites in the structure's order.", "Our tests had no ²H, and no ¹⁴N in a molecule. Where water or a CH₃, NH₃ or NH₄ group turns, a measured coupling is an average, and can be far smaller.", "The remaining notes are on the crystal's structure and ground state.", "In a crystal of molecules, the gap in r²SCAN+rVV10 was typically 35 to 45% narrower than by G₀W₀ in our tests."], "caution": "Some of these results are doubtful; see the notes after them.", "structure": {"cell": {"a": 6.334, "b": 8.875, "c": 11.027, "alpha": 114.14, "beta": 93.74, "gamma": 100.01}, "sites": [["C", "2i", 0.1387, 0.2047, 0.477], ["C", "2i", 0.2069, 0.3924, 0.555], ["C", "2i", 0.2108, 0.3824, 0.7784], ["C", "2i", 0.2301, 0.4747, 0.7024], ["C", "2i", 0.2731, 0.6517, 0.7731], ["C", "2i", 0.2738, 0.63, 0.9819], ["C", "2i", 0.2729, 0.5438, 0.3061], ["C", "2i", 0.2951, 0.7285, 0.9117], ["H", "2i", -0.0012, 0.1719, 0.4001], ["H", "2i", 0.0924, 0.1409, 0.5399], ["H", "2i", 0.0739, 0.0039, 0.1305], ["H", "2i", 0.1829, 0.2461, 0.7371], ["H", "2i", 0.2005, 0.1564, 0.0214], ["H", "2i", 0.2017, 0.3066, 0.3015], ["H", "2i", 0.2165, 0.3852, 0.9632], ["H", "2i", 0.2692, 0.1527, 0.4256], ["H", "2i", 0.2625, 0.1061, 0.8753], ["H", "2i", 0.2901, 0.7284, 0.7177], ["H", "2i", 0.2894, 0.6776, 0.09], ["H", "2i", 0.3186, 0.0623, 0.1948], ["H", "2i", 0.3272, 0.8649, 0.9664], ["H", "2i", 0.338, 0.7499, 0.4898], ["H", "2i", 0.376, 0.7931, 0.3512], ["O", "2i", 0.159, 0.1561, 0.9338], ["O", "2i", 0.2016, 0.0985, 0.1584], ["O", "2i", 0.2615, 0.4855, 0.1826], ["N", "2i", 0.2315, 0.4333, 0.3657], ["N", "2i", 0.2328, 0.4616, 0.9129], ["N", "2i", 0.2483, 0.4954, 0.4997], ["N", "2i", 0.3185, 0.7096, 0.3889], ["Cl", "2i", 0.4406, 0.0145, 0.7155]], "relaxed_in": "r²SCAN+rVV10", "starting_structure": "a measured one from the Crystallography Open Database"}, "values": {"sites": {"C1": {"Vzz_1e21_V_per_m2": 0.91, "asymmetry": 0.23}, "C2": {"Vzz_1e21_V_per_m2": 1.5, "asymmetry": 0.37}, "C3": {"Vzz_1e21_V_per_m2": -3.08, "asymmetry": 0.7}, "C4": {"Vzz_1e21_V_per_m2": 2.76, "asymmetry": 0.17}, "C5": {"Vzz_1e21_V_per_m2": 4.42, "asymmetry": 0.21}, "C6": {"Vzz_1e21_V_per_m2": -3.55, "asymmetry": 0.74}, "C7": {"Vzz_1e21_V_per_m2": 2.55, "asymmetry": 0.57}, "C8": {"Vzz_1e21_V_per_m2": 3.05, "asymmetry": 0.12}, "H1": {"Vzz_1e21_V_per_m2": 2.7, "asymmetry": 0.03, "isotope": "2H", "quadrupole_coupling_size_MHz": 0.187, "highest_NQR_line_MHz": 0.141}, "H2": {"Vzz_1e21_V_per_m2": 2.89, "asymmetry": 0.06, "isotope": "2H", "quadrupole_coupling_size_MHz": 0.2, "highest_NQR_line_MHz": 0.153}, "H3": {"Vzz_1e21_V_per_m2": 3.15, "asymmetry": 0.12, "isotope": "2H", "quadrupole_coupling_size_MHz": 0.218, "highest_NQR_line_MHz": 0.17}, "H4": {"Vzz_1e21_V_per_m2": 2.8, "asymmetry": 0.11, "isotope": "2H", "quadrupole_coupling_size_MHz": 0.193, "highest_NQR_line_MHz": 0.15}, "H5": {"Vzz_1e21_V_per_m2": 3.31, "asymmetry": 0.12, "isotope": "2H", "quadrupole_coupling_size_MHz": 0.229, "highest_NQR_line_MHz": 0.178}, "H6": {"Vzz_1e21_V_per_m2": 2.81, "asymmetry": 0.21, "isotope": "2H", "quadrupole_coupling_size_MHz": 0.194, "highest_NQR_line_MHz": 0.156}, "H7": {"Vzz_1e21_V_per_m2": 2.67, "asymmetry": 0.08, "isotope": "2H", "quadrupole_coupling_size_MHz": 0.184, "highest_NQR_line_MHz": 0.142}, "H8": {"Vzz_1e21_V_per_m2": 2.68, "asymmetry": 0.03, "isotope": "2H", "quadrupole_coupling_size_MHz": 0.185, "highest_NQR_line_MHz": 0.14}, "H9": {"Vzz_1e21_V_per_m2": 3.46, "asymmetry": 0.11, "isotope": "2H", "quadrupole_coupling_size_MHz": 0.239, "highest_NQR_line_MHz": 0.186}, "H10": {"Vzz_1e21_V_per_m2": 2.73, "asymmetry": 0.01, "isotope": "2H", "quadrupole_coupling_size_MHz": 0.188, "highest_NQR_line_MHz": 0.142}, "H11": {"Vzz_1e21_V_per_m2": 2.77, "asymmetry": 0.04, "isotope": "2H", "quadrupole_coupling_size_MHz": 0.191, "highest_NQR_line_MHz": 0.146}, "H12": {"Vzz_1e21_V_per_m2": 3.5, "asymmetry": 0.1, "isotope": "2H", "quadrupole_coupling_size_MHz": 0.242, "highest_NQR_line_MHz": 0.188}, "H13": {"Vzz_1e21_V_per_m2": 2.86, "asymmetry": 0.06, "isotope": "2H", "quadrupole_coupling_size_MHz": 0.198, "highest_NQR_line_MHz": 0.151}, "H14": {"Vzz_1e21_V_per_m2": 3.55, "asymmetry": 0.14, "isotope": "2H", "quadrupole_coupling_size_MHz": 0.246, "highest_NQR_line_MHz": 0.193}, "H15": {"Vzz_1e21_V_per_m2": 3.34, "asymmetry": 0.17, "isotope": "2H", "quadrupole_coupling_size_MHz": 0.231, "highest_NQR_line_MHz": 0.183}, "O1": {"Vzz_1e21_V_per_m2": -12.0, "asymmetry": 0.91, "isotope": "17O", "quadrupole_coupling_size_MHz": 7.44, "highest_NQR_line_MHz": 2.0}, "O2": {"Vzz_1e21_V_per_m2": -12.5, "asymmetry": 0.85, "isotope": "17O", "quadrupole_coupling_size_MHz": 7.74, "highest_NQR_line_MHz": 2.1}, "O3": {"Vzz_1e21_V_per_m2": -13.3, "asymmetry": 0.67, "isotope": "17O", "quadrupole_coupling_size_MHz": 8.22, "highest_NQR_line_MHz": 2.3}, "N1": {"Vzz_1e21_V_per_m2": -8.76, "asymmetry": 0.62, "isotope": "14N", "quadrupole_coupling_size_MHz": 4.33, "highest_NQR_line_MHz": 3.92}, "N2": {"Vzz_1e21_V_per_m2": 1.84, "asymmetry": 0.27, "isotope": "14N", "quadrupole_coupling_size_MHz": 0.912, "highest_NQR_line_MHz": 0.746}, "N3": {"Vzz_1e21_V_per_m2": -10.8, "asymmetry": 0.28, "isotope": "14N", "quadrupole_coupling_size_MHz": 5.36, "highest_NQR_line_MHz": 4.39}, "N4": {"Vzz_1e21_V_per_m2": -7.54, "asymmetry": 0.29, "isotope": "14N", "quadrupole_coupling_size_MHz": 3.73, "highest_NQR_line_MHz": 3.07}, "Cl": {"Vzz_1e21_V_per_m2": -1.32, "asymmetry": 0.52, "Vzz_axis": "at 83° to the line to its nearest atom, an H", "isotope": "35Cl", "quadrupole_coupling_size_MHz": 2.61, "highest_NQR_line_MHz": 1.36}}}, "ground_state": {"method": "r²SCAN+rVV10", "program": "dft", "energy_above_hull_meV_per_atom": 162, "magnetic_order": "none"}, "notes_on_the_results": {"notes": ["By Löwdin's projections, Cl's p orbital along the axis of Vzz holds 1.91 electrons, and the two across it 1.88 each on average. These counts move charge from anions to cations, so they compare only between sites with like neighbours, and to about 0.03 electron. In our tests an imbalance of under 0.2 electron followed the gradient poorly.", "Where the asymmetry is near 1, Vzz's sign and axis say little.", "The remaining notes are on the crystal's structure and ground state.", "Its volume ends 7% smaller than in the measured structure from which it began. The calculation leaves out thermal and zero-point expansion."]}, "run_times": {"this_property": ["r²SCAN+rVV10 single point with electric field gradients (62 atoms, 72 k-points): 27 s on 16 vCPUs (Intel Xeon).", "r²SCAN+rVV10 single point (62 atoms, 72 k-points): 36 s on 16 vCPUs (Intel Xeon).", "Together these used 17 vCPU-minutes."]}}